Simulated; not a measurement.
{"material": "amorphous SiO₂/largely crystalline HfO₂ with an oxide layer of Ta, at 3.6×10¹⁴ cations/cm²", "family": "thinner and thicker dipole layers between amorphous silica and largely crystalline hafnia", "design": {"dopant": "Ta", "codopant": null, "share": 50, "cations": 4}, "added_cations_1e14_per_cm2": {"Ta": 3.63}, "method": "Learned potentials made this structure. NEP89 quenched the two films, and PET-MAD relaxed them, and then, with every mass set to 25 u, melted the middle of the stack at 5000 K, held it at 3200 K for 4.5 ps, cooled it to 1400 K in 9 ps and then to 100 K, and relaxed it. r²SCAN at 500 eV (PAW, Γ point, dipole correction) then relaxed it for up to 12 steps, towards 0.12 eV/Å. Atoms tagged 0 stayed where the potentials put them, and those tagged 2 moved as one body. The undoped stacks' and crystalline oxides' values were calculated beforehand in the DFT code, with the same PAW files. A threshold shift is the vacuum step of a blank, which is the same stack with a layer of HfO₂, less this stack's. The blank's layer has as many cations as this one. What HSE06 adds to the blank is taken from a blank with eight. No cell was tested for whether bonds still join the silica to the hafnia.", "check_against_measurements": "At this dose the method failed its check. With La, Al and Y, mean shifts from the blank were 0.165 V off, where predicting no shift gives 0.166, though the three came out in the measured order. From the stack with no layer, which wasn't the check's zero, they were 0.05 V off. The measured values were interpolated or scaled from other doses, and the other elements and quantities are unchecked at this one. Measured with Ta alone, in other stacks: about +0.1 V from a cap of unknown dose (Sato et al., VLSI Symposium 2008).", "limits": "There is no silicon channel, gate metal or fixed charge, and the layer was put at the interface by hand. The potentials have no explicit long-range electrostatics. PET-MAD's energies favour large dipoles more than r²SCAN's do, so it probably exaggerates differences between layers. The slab's free faces can set its gap. The melt's height is fixed by an assumed volume for each oxide, which the added thickness mostly repeats.", "note": "This is one small glass. Its step scatters from glass to glass by 0.6 to 1.2 V, depending on the layer, so only the mean of many is a prediction. A state's shares are as the DFT code divides it among the atoms, and another division would give other shares.", "zero_of_the_shifts": "The blank only adds HfO₂ to HfO₂, which should shift nothing, yet its vacuum step lies 0.21 ± 0.05 V from that of the stack with no layer, for an unknown cause. So the zero of these shifts is unsure by about that much, and those from the blank were mostly more negative than the measured ones.", "threshold_shift_of_all_cells_V": {"mean": -0.264, "standard_error": 0.068, "cells": 128, "mean_from_the_stack_with_no_layer": -0.051}, "r2SCAN": {"vacuum_step_hafnia_less_silica_eV": -1.95, "slab_gap_eV": 3.793, "highest_filled_state_shares": {"O": 0.96, "Si": 0.01, "Hf": 0.02, "Ta": 0.0}, "lowest_empty_state_shares": {"O": 0.37, "Si": 0.0, "Hf": 0.18, "Ta": 0.46}, "threshold_shift_V": 0.335, "largest_force_left_eV_per_angstrom": 0.094, "dopants": {"Ta": {"effective_coordination_number": 4.93, "oxygen_bond_angstrom": 1.928, "share_of_its_oxygens_on_Si": 0.3, "share_of_its_oxygens_on_Hf": 0.65}}, "Si_O_Si_bridges": 43, "oxygens_on_one_Si": 10, "O_O_bonds": 0}, "structure_from_the_learned_potentials": {"cell_angstrom": [10.5, 10.5, 28.0], "elements": "O O Si O O O O Si O O O Si O O O Si O Si Si O O O O O O O Si O Si Si O O O Si O O Si O Si O Si O O O O Si O O Si O Si O O O O Si O O Si O O Si Si O O Si Si O Si Si O O O O Hf O O O O O O O O O Hf Hf O Hf Hf O O Hf O Hf O O O Hf O Hf Hf O O O O O O Hf Hf O O O Hf Hf O O Hf O Hf O O Hf O O O Hf O O O O Hf Hf O Hf O O O Hf O O O O Hf Hf O O Ta O O O O O Ta O Ta O O Ta", "tags": "10001001100001100100101100100110101011111001100111110011100001001111001122121112221222121112211211212121222122111212121122221221111222112111212111111111111111", "positions_angstrom": [[6.397, 9.026, 9.824], [10.329, 9.98, 5.394], [3.38, 1.358, 6.097], [6.757, 5.049, 8.291], [0.705, 9.636, 9.905], [6.169, 8.656, 5.594], [4.841, 9.188, 7.776], [3.283, 0.35, 11.203], [0.731, 3.426, 13.244], [3.032, 5.545, 5.169], [8.821, 7.913, 5.47], [7.364, 7.682, 6.137], [7.902, 3.769, 6.322], [8.705, 7.878, 10.335], [3.418, 1.769, 10.383], [0.332, 0.782, 6.212], [10.494, 8.426, 7.502], [4.32, 2.034, 9.048], [10.331, 9.633, 8.591], [9.469, 2.91, 8.318], [3.854, 5.013, 12.671], [4.723, 3.605, 8.918], [4.924, 5.782, 10.346], [5.539, 0.935, 9.141], [10.488, 4.592, 6.614], [1.016, 7.548, 5.203], [10.309, 3.274, 9.641], [3.54, 8.05, 5.831], [9.413, 3.357, 6.757], [4.368, 6.318, 11.822], [9.583, 10.111, 11.743], [0.295, 0.471, 7.816], [0.15, 1.837, 10.402], [10.304, 8.426, 5.872], [5.445, 6.981, 16.756], [1.853, 0.997, 5.777], [7.176, 6.836, 12.994], [9.431, 4.156, 10.656], [3.832, 1.001, 13.877], [8.546, 3.171, 12.869], [0.355, 0.321, 11.0], [9.912, 2.078, 5.89], [6.963, 6.157, 5.834], [6.804, 3.902, 10.722], [0.946, 4.343, 9.082], [3.625, 4.202, 5.935], [1.872, 6.428, 7.334], [3.11, 7.364, 12.014], [7.8, 8.582, 9.158], [3.815, 9.722, 10.15], [5.823, 4.617, 9.6], [1.76, 0.284, 11.805], [3.558, 1.579, 7.704], [3.666, 2.724, 5.245], [5.225, 1.033, 14.67], [5.142, 9.844, 9.217], [4.144, 0.113, 12.546], [4.324, 0.111, 5.63], [2.386, 6.914, 5.851], [5.187, 4.408, 6.302], [7.48, 7.823, 7.737], [9.317, 8.464, 11.777], [4.714, 9.126, 6.175], [2.556, 3.998, 7.158], [8.122, 8.146, 12.858], [9.816, 2.897, 13.896], [8.155, 4.173, 11.634], [10.022, 1.303, 14.124], [6.7, 4.818, 6.68], [1.29, 4.928, 7.57], [7.955, 5.642, 12.252], [8.732, 9.863, 8.807], [6.44, 5.776, 22.767], [1.189, 8.53, 21.006], [3.109, 3.43, 17.394], [1.181, 5.802, 20.815], [7.877, 5.197, 16.992], [8.322, 7.884, 17.291], [3.054, 7.816, 14.894], [4.693, 8.532, 20.995], [4.692, 0.557, 20.81], [6.44, 0.526, 22.762], [6.431, 7.37, 19.051], [2.937, 5.777, 22.761], [9.942, 9.65, 21.304], [8.188, 1.813, 22.399], [3.057, 4.642, 19.137], [8.188, 7.062, 22.397], [1.198, 0.712, 18.631], [9.56, 10.241, 16.78], [1.246, 4.394, 17.383], [4.689, 1.814, 22.393], [4.688, 3.28, 21.004], [4.452, 0.486, 18.725], [6.501, 4.807, 19.232], [9.939, 8.214, 22.831], [1.522, 5.854, 13.855], [8.378, 0.6, 18.381], [6.437, 8.217, 22.818], [6.371, 8.676, 17.467], [4.689, 7.067, 22.388], [7.059, 10.46, 16.737], [6.437, 2.967, 22.828], [4.9, 1.972, 17.372], [1.185, 3.278, 21.003], [9.936, 5.773, 22.767], [8.195, 8.527, 21.006], [6.354, 1.768, 16.061], [9.934, 4.396, 21.297], [9.936, 2.965, 22.824], [3.056, 7.028, 18.331], [2.899, 3.821, 15.413], [8.146, 6.128, 18.796], [2.936, 4.398, 21.297], [10.024, 7.178, 19.023], [2.943, 8.216, 22.818], [2.888, 8.294, 16.748], [9.943, 0.524, 22.776], [9.953, 3.259, 17.316], [6.342, 3.622, 15.207], [2.937, 2.966, 22.824], [2.942, 9.649, 21.293], [8.195, 0.551, 20.819], [4.69, 5.802, 20.811], [1.419, 9.683, 17.148], [1.188, 1.813, 22.396], [2.944, 0.525, 22.76], [0.978, 1.843, 16.841], [9.978, 1.819, 18.875], [6.447, 10.121, 19.104], [4.848, 5.959, 18.715], [6.439, 4.398, 21.298], [8.186, 3.273, 21.004], [1.186, 7.064, 22.395], [8.018, 2.278, 17.355], [6.969, 6.398, 14.553], [8.187, 5.801, 20.815], [1.225, 5.92, 18.649], [10.009, 9.747, 19.136], [2.855, 1.88, 18.742], [1.185, 0.555, 20.815], [9.784, 4.66, 18.984], [6.446, 9.649, 21.293], [0.697, 0.24, 15.282], [0.723, 8.933, 14.478], [0.937, 7.229, 16.97], [1.741, 7.6, 13.407], [5.677, 7.05, 12.448], [0.213, 7.747, 12.171], [9.601, 3.546, 15.368], [2.848, 9.902, 19.239], [4.486, 9.499, 17.273], [10.123, 8.51, 17.569], [3.359, 2.426, 13.238], [6.367, 5.303, 15.954], [2.632, 0.496, 14.844], [4.759, 4.666, 17.124], [2.486, 4.058, 13.658]]}, "structure_after_r2SCAN": {"cell_angstrom": [10.5, 10.5, 28.0], "elements": "O O Si O O O O Si O O O Si O O O Si O Si Si O O O O O O O Si O Si Si O O O Si O O Si O Si O Si O O O O Si O O Si O Si O O O O Si O O Si O O Si Si O O Si Si O Si Si O O O O Hf O O O O O O O O O Hf Hf O Hf Hf O O Hf O Hf O O O Hf O Hf Hf O O O O O O Hf Hf O O O Hf Hf O O Hf O Hf O O Hf O O O Hf O O O O Hf Hf O Hf O O O Hf O O O O Hf Hf O O Ta O O O O O Ta O Ta O O Ta", "tags": "10001001100001100100101100100110101011111001100111110011100001001111001122121112221222121112211211212121222122111212121122221221111222112111212111111111111111", "positions_angstrom": [[6.423, 9.049, 9.815], [10.329, 9.98, 5.394], [3.38, 1.358, 6.097], [6.757, 5.049, 8.291], [0.715, 9.678, 9.9], [6.169, 8.656, 5.594], [4.841, 9.188, 7.776], [3.314, 0.378, 11.174], [0.796, 3.692, 13.033], [3.032, 5.545, 5.169], [8.821, 7.913, 5.47], [7.364, 7.682, 6.137], [7.902, 3.769, 6.322], [8.772, 7.942, 10.289], [3.421, 1.786, 10.353], [0.332, 0.782, 6.212], [10.494, 8.426, 7.502], [4.334, 2.038, 9.028], [10.331, 9.633, 8.591], [9.469, 2.91, 8.318], [3.938, 5.156, 12.548], [4.723, 3.605, 8.918], [4.894, 5.881, 10.206], [5.559, 0.949, 9.126], [10.488, 4.592, 6.614], [1.016, 7.548, 5.203], [10.302, 3.32, 9.627], [3.54, 8.05, 5.831], [9.413, 3.357, 6.757], [4.389, 6.464, 11.672], [9.6, 10.221, 11.706], [0.295, 0.471, 7.816], [0.192, 1.915, 10.414], [10.304, 8.426, 5.872], [5.559, 7.266, 16.611], [1.853, 0.997, 5.777], [7.182, 7.014, 12.835], [9.379, 4.236, 10.567], [3.948, 1.166, 13.786], [8.584, 3.344, 12.826], [0.392, 0.394, 10.976], [9.912, 2.078, 5.89], [6.963, 6.157, 5.834], [6.745, 3.995, 10.745], [0.956, 4.367, 9.084], [3.625, 4.202, 5.935], [1.872, 6.428, 7.334], [3.124, 7.489, 11.885], [7.817, 8.613, 9.129], [3.839, 9.738, 10.137], [5.796, 4.657, 9.57], [1.795, 0.295, 11.789], [3.558, 1.579, 7.704], [3.666, 2.724, 5.245], [5.375, 1.307, 14.501], [5.165, 9.857, 9.202], [4.212, 0.205, 12.499], [4.324, 0.111, 5.63], [2.386, 6.914, 5.851], [5.187, 4.408, 6.302], [7.48, 7.823, 7.737], [9.355, 8.581, 11.718], [4.714, 9.126, 6.175], [2.556, 3.998, 7.158], [8.128, 8.317, 12.757], [9.931, 3.129, 13.753], [8.135, 4.299, 11.576], [10.198, 1.544, 13.97], [6.7, 4.818, 6.68], [1.29, 4.928, 7.57], [7.965, 5.795, 12.143], [8.73, 9.9, 8.766], [6.614, 6.096, 22.59], [1.364, 8.85, 20.83], [3.275, 3.7, 17.246], [1.355, 6.122, 20.638], [8.023, 5.52, 16.812], [8.485, 8.181, 17.121], [3.215, 8.036, 14.714], [4.868, 8.852, 20.818], [4.866, 0.877, 20.633], [6.614, 0.846, 22.586], [6.589, 7.681, 18.876], [3.111, 6.098, 22.584], [10.116, 9.97, 21.127], [8.362, 2.133, 22.223], [3.228, 4.947, 18.973], [8.362, 7.382, 22.22], [1.36, 0.99, 18.465], [9.728, 10.534, 16.624], [1.415, 4.654, 17.244], [4.864, 2.135, 22.217], [4.862, 3.601, 20.828], [4.625, 0.774, 18.541], [6.666, 5.118, 19.052], [10.113, 8.535, 22.655], [1.64, 6.036, 13.827], [8.534, 0.888, 18.203], [6.611, 8.537, 22.642], [6.531, 8.957, 17.278], [4.863, 7.387, 22.212], [7.218, 10.746, 16.562], [6.611, 3.287, 22.651], [5.074, 2.251, 17.189], [1.359, 3.598, 20.827], [10.111, 6.093, 22.59], [8.37, 8.847, 20.83], [6.524, 2.046, 15.871], [10.109, 4.717, 21.12], [10.11, 3.285, 22.648], [3.214, 7.332, 18.156], [3.036, 4.013, 15.268], [8.308, 6.431, 18.614], [3.11, 4.718, 21.12], [10.2, 7.486, 18.861], [3.117, 8.537, 22.641], [3.053, 8.58, 16.552], [10.117, 0.845, 22.599], [10.12, 3.534, 17.168], [6.502, 3.895, 15.043], [3.111, 3.286, 22.647], [3.116, 9.97, 21.116], [8.369, 0.871, 20.642], [4.865, 6.122, 20.635], [1.573, 9.938, 17.022], [1.362, 2.134, 22.219], [3.118, 0.846, 22.584], [1.126, 2.092, 16.668], [10.144, 2.11, 18.706], [6.621, 10.414, 18.925], [5.0, 6.271, 18.549], [6.614, 4.718, 21.122], [8.36, 3.594, 20.827], [1.36, 7.384, 22.219], [8.176, 2.565, 17.19], [6.97, 6.661, 14.401], [8.361, 6.121, 20.638], [1.4, 6.211, 18.468], [10.163, 10.04, 18.964], [3.016, 2.163, 18.573], [1.359, 0.875, 20.638], [9.943, 4.97, 18.806], [6.62, 9.97, 21.116], [0.836, 0.476, 15.158], [0.833, 9.125, 14.445], [1.104, 7.487, 16.805], [1.817, 7.764, 13.327], [5.702, 7.216, 12.247], [0.24, 7.87, 12.155], [9.766, 3.801, 15.218], [3.026, 10.203, 19.069], [4.645, 9.777, 17.102], [10.296, 8.783, 17.393], [3.37, 2.544, 13.127], [6.476, 5.561, 15.82], [2.817, 0.626, 14.815], [4.905, 4.941, 16.972], [2.573, 4.225, 13.518]]}, "run_times": ["melt and quench of 2 cells with the learned potential PET-MAD, 64 runs (158 atoms): 1,997 to 5,531 s each on 4 vCPUs (AMD EPYC, Intel Xeon).", "r²SCAN relaxation, 128 runs (158 atoms): 118 to 1,079 s each on 16 vCPUs (AMD EPYC, Intel Xeon).", "HSE06 single point, 4 runs (158 atoms): 459 to 984 s each on 16 vCPUs (AMD EPYC, Intel Xeon)."]}